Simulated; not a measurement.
{"formula": "Cs8I3Br5", "space_group": "R-3m", "property": "effective masses", "method": {"name": "r²SCAN+rVV10 without spin–orbit coupling or phonons, as the bare bands' conductivity masses, averaged over each edge's carriers at 300 K", "program": "The DFT code and BoltzTraP2 26.3.1", "known_error": "We have no test on bands as narrow as its holes', whose masses depend strongly on the functional, and whose real carriers often hop as small polarons, while in our tests the electrons' masses of 12 semiconductors were 8% off HSE06's."}, "notes": ["A carrier's mass is the harmonic mean over directions.", "The distance to the next band is the least at one k-point, among the states within 0.1 eV of the edge.", "Spin–orbit coupling on its heavy atoms can change the masses markedly.", "Spin–orbit coupling splits a degenerate valence top, and can make the holes' density-of-states mass lighter.", "The remaining notes are on the crystal's structure and ground state.", "The gap of a halide in r²SCAN+rVV10 is typically 25 to 35% too narrow, by our tests.", "With spin–orbit coupling a gap in r²SCAN+rVV10 is usually too narrow, so it needn't be nearer the real one than the gap without."], "values": {"electron_mass_mₑ": 0.38, "electron_masses_by_direction_mₑ": {"in the ab plane": 0.38, "along c": 0.37}, "electron_density_of_states_mass_mₑ": 0.37, "effective_density_of_conduction_states_at_300_K_per_cm3": 5.7e+18, "conduction_bottom_at": "Γ", "distance_to_the_next_conduction_band_eV": 0.33, "hole_mass_mₑ": 6.8, "hole_masses_by_direction_mₑ": {"in the ab plane": 5.3, "along c": 15}, "hole_density_of_states_mass_mₑ": 8.4, "effective_density_of_valence_states_at_300_K_per_cm3": 6.1e+20, "valence_top_at": "Γ", "distance_to_the_next_valence_band_eV": 0.0}, "structure": {"cell": {"a": 10.455, "c": 25.61}, "sites": [["Cs", "6c", 0, 0, 0.2562], ["Cs", "18h", 0.1627, 0.8373, 0.5873], ["I", "9d", 0.5, 0, 0.5], ["Br", "3a", 0, 0, 0], ["Br", "3b", 0, 0, 0.5], ["Br", "9e", 0.5, 0, 0]], "relaxed_in": "r²SCAN+rVV10", "starting_structure": "a calculated one from the Alexandria database"}, "ground_state": {"method": "r²SCAN+rVV10", "program": "dft", "energy_above_hull_meV_per_atom": 47, "magnetic_order": "none"}, "notes_on_the_results": {"notes": ["Two bands meet at the valence top, to within 5 meV."]}, "run_times": {"this_property": ["r²SCAN+rVV10 single point with band energies, 6 runs (16 atoms, 16 k-points): from 10 s (bands at 13 k-points) to 88 s (bands at 320 k-points) on 16 vCPUs (Intel Xeon), summing to 4.0 min.", "BoltzTraP2, band interpolation and Boltzmann transport (16 atoms, 16 bands, 200 irreducible k-points): 6 s on 4 vCPUs (Intel Xeon).", "Together these used 64 vCPU-minutes."]}}